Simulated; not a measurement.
{"formula": "AgCuSe2", "space_group": "C2/m", "property": "electric field gradients and quadrupole couplings", "method": {"name": "r²SCAN", "program": "dft", "known_error": "In our tests on 74 crystals, 83 quadrupole couplings of various elements lay typically 10% from the measured ones, and within 25% four times in five, though small ones can be far off."}, "notes": ["The gradients are for atoms at rest. Vzz is the tensor's principal value of largest size. A coupling is the size of eQVzz/h, for the isotope's tabulated quadrupole moment Q (Stone, IAEA, INDC(NDS)-0833, 2021)."], "caution": "Some of these results are doubtful; see the notes after them.", "values": {"sites": {"Ag": {"Vzz_1e21_V_per_m2": -13.8, "asymmetry": 0.12}, "Cu": {"Vzz_1e21_V_per_m2": -2.53, "asymmetry": 0.5, "Vzz_axis": "at 87° to its shortest bond (to Se)", "isotope": "63Cu", "quadrupole_coupling_size_MHz": 13.4, "highest_NQR_line_MHz": 7.0}, "Se": {"Vzz_1e21_V_per_m2": 14.5, "asymmetry": 0.98}}}, "structure": {"cell": {"a": 7.75, "b": 3.564, "c": 6.48, "beta": 112.4}, "sites": [["Ag", "2a", 0, 0, 0], ["Cu", "2d", 0, 0.5, 0.5], ["Se", "4i", 0.1676, 0, 0.7278]], "relaxed_in": "r²SCAN", "starting_structure": "a calculated one from the Alexandria database"}, "ground_state": {"method": "r²SCAN", "program": "dft", "energy_above_hull_meV_per_atom": 12, "magnetic_order": "none"}, "notes_on_the_results": {"notes": ["By Löwdin's projections, Cu's d orbitals hold 9.59 electrons, and dxy + dx²−y² − (dxz + dyz)/2 − dz² is −0.32, with z along the axis of Vzz. These counts move charge from anions to cations, so they compare only between sites with like neighbours, and to about 0.03 electron. A positive imbalance makes Vzz more positive, but uneven p orbitals, which aren't counted, often outweigh it.", "At Ag and Se, a coarser mesh of k-points may change the gradient by up to a quarter, or by 0.04 × 10²¹ V/m² where it is small.", "Where the asymmetry is near 1, Vzz's sign and axis say little."]}, "run_times": {"this_property": ["r²SCAN single point with electric field gradients, 2 runs (4 atoms): 27 s (5,184 k-points) and 55 s (12,288 k-points) on 16 vCPUs (AMD EPYC).", "r²SCAN single point (4 atoms, 2,800 k-points): 16 s on 16 vCPUs (AMD EPYC).", "Together these used 26 vCPU-minutes."]}}